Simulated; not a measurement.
{"formula": "HfZr2Ni4Bi2Sb2", "space_group": "I-42m", "property": "effective masses", "method": {"name": "r²SCAN without spin–orbit coupling or phonons, as the bare bands' conductivity masses, averaged over each edge's carriers at 300 K", "program": "The DFT code and BoltzTraP2 26.3.1", "known_error": "We have no test on the edges of a gap that may lie between d levels, whose masses depend strongly on the functional."}, "notes": ["A carrier's mass is the harmonic mean over directions.", "The distance to the next band is the least at one k-point, among the states within 0.1 eV of the edge.", "Spin–orbit coupling on its heavy atoms can change the masses markedly.", "Coordinates of k are in the reciprocal axes of the conventional cell."], "caution": "The crystal's structure or ground state is in some doubt; see the notes after the results.", "structure": {"cell": {"a": 6.143, "c": 12.02}, "sites": [["Hf", "2a", 0, 0, 0], ["Zr", "4d", 0, 0.5, 0.25], ["Ni", "8i", 0.2359, 0.2359, 0.125], ["Bi", "4e", 0, 0, 0.2683], ["Sb", "4c", 0, 0.5, 0]], "relaxed_in": "r²SCAN", "starting_structure": "a calculated one from the Open Quantum Materials Database"}, "values": {"electron_mass_mₑ": 0.81, "electron_masses_by_direction_mₑ": {"in the ab plane": 1.3, "along c": 0.46}, "electron_density_of_states_mass_mₑ": 2.0, "effective_density_of_conduction_states_at_300_K_per_cm3": 7e+19, "conduction_bottom_at": "near k = (0.07, 0, 1)", "distance_to_the_next_conduction_band_eV": 0.0, "hole_mass_mₑ": 1.0, "hole_masses_by_direction_mₑ": {"in the ab plane": 0.97, "along c": 1.1}, "hole_density_of_states_mass_mₑ": 2.5, "effective_density_of_valence_states_at_300_K_per_cm3": 9.8e+19, "valence_top_at": "Γ", "distance_to_the_next_valence_band_eV": 0.0}, "ground_state": {"method": "r²SCAN", "program": "dft", "energy_above_hull_meV_per_atom": 14, "magnetic_order": "none"}, "notes_on_the_results": {"notes": ["The remaining notes are on the crystal's structure and ground state.", "Without spin–orbit coupling, a narrow gap in r²SCAN of a compound of Sb, Te, Hg or Tl can be too wide as well as too narrow."]}, "run_times": {"this_property": ["r²SCAN single point with band energies, 2 runs (11 atoms, 5×5×5 k-mesh): 14 s (bands at 1 k-point) and 25 s (bands at 30 k-points) on 4 vCPUs (AMD EPYC).", "r²SCAN single point with band energies, 5 runs (11 atoms, 5×5×5 k-mesh): from 21 s (bands at 190 k-points) to 35 s (bands at 320 k-points) on 16 vCPUs (AMD EPYC), summing to 2.5 min.", "BoltzTraP2, band interpolation and Boltzmann transport (11 atoms, 7 bands, 676 irreducible k-points): 23 s on 4 vCPUs (AMD EPYC).", "Together these used 44 vCPU-minutes."]}}